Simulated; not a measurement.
{"formula": "Sc7Ru3", "space_group": "C2/m", "property": "relaxed structure and formation energy", "method": {"name": "r²SCAN", "program": "dft", "known_error": "On alloys and other crystals with few anions or none in our tests, it missed measured formation enthalpies by 0.05 eV per atom and volumes by 1.5% on average. Its competing phases and elements may have used any of our builds. Put on one zero, their energies agreed within 0.13 meV per atom in nine of ten, but about one magnetic run in fifty ended in another state."}, "notes": ["DFT took every step of the relaxation. No distortion of lower symmetry was looked for, except any that an order of spins or orbitals brings, so the crystal may be unstable against one.", "The hull is built from a list of measured and predicted phases of these elements, in the same method. Most of those were relaxed by a learned potential and then loosely by DFT, which in a few left the potential's cell as it was.", "In our tests the cohesive energies of 22 transition metals missed by 0.4 eV per atom on average, and a compound carries its elements' errors in proportion.", "The states at the Fermi level are averaged over about 0.1 eV.", "A label such as Sc1 counts that element's sites, in the structure's order.", "The formation energy is relative to hcp Sc (ferromagnetic in r²SCAN, unlike the real metal; the moments lower that metal by about 40 meV per Sc atom) and hcp Ru.", "Our list of phases has no other structure of this formula, so none was compared."], "caution": "Some of these results are doubtful; see the notes after them.", "values": {"formation_energy_eV_per_atom": -0.36, "energy_above_hull_meV_per_atom": 99, "cohesive_energy_eV_per_atom": 5.07, "band_gap_eV": 0.0, "states_at_fermi_level_per_eV_per_atom": 0.8, "unenhanced_sommerfeld_coefficient_mJ_per_K2_per_mol_of_atoms": 1.88, "density_g_per_cm3": 5.32, "volume_Å3_per_atom": 19.27, "magnetic_order": "none", "dimensions_of_bonding": 3, "is_polar": false, "nearest_neighbours_Å": {"Sc–Ru": 2.59}, "neighbours": {"Sc1": "4 Ru (2 at 2.84 and 2 at 2.93 Å) and 8 Sc (4 at 3.15 and 4 at 3.18 Å) [distorted cuboctahedron]", "Sc2": "5 Ru at 2.83 to 3.03 Å and 8 Sc at 3.08 to 3.31 Å", "Sc3": "3 Ru (1 at 2.59 and 2 at 2.73 Å) and 8 Sc at 3.00 to 3.18 Å", "Sc4": "4 Ru (2 at 2.79 and 2 at 3.40 Å) and 9 Sc at 3.00 to 3.27 Å", "Ru1": "8 Sc (4 at 2.79, 2 at 2.86 and 2 at 2.93 Å) [distorted cube]", "Ru2": "10 Sc (8 at 2.59 to 3.03 and 2 at 3.40 Å)"}, "shortest_distances_of_other_pairs_Å": {"Ru–Ru": 3.46}, "lowest_mixture_of_other_formulas": [{"formula": "Sc11Ru4", "space_group": "Fm-3m", "share_of_atoms": 0.5, "formation_energy_eV_per_atom": -0.411, "structure_is_from": "the Materials Project"}, {"formula": "Sc2Ru", "space_group": "I4/mmm", "share_of_atoms": 0.5, "formation_energy_eV_per_atom": -0.506, "structure_is_from": "OQMD"}], "energy_above_that_mixture_meV_per_atom": 99, "lower_form_from_a_second_start": {"space_group": "C2/m", "cell": {"a": 14.37, "b": 4.347, "c": 6.447, "beta": 101.7}, "sites": [["Sc", "2a", 0, 0, 0], ["Sc", "4i", 0.1973, 0, 0.639], ["Sc", "4i", 0.3485, 0, 0.0624], ["Sc", "4i", 0.4263, 0, 0.6435], ["Ru", "2c", 0, 0, 0.5], ["Ru", "4i", 0.1841, 0, 0.2259]]}}, "structure": {"cell": {"a": 14.801, "b": 4.627, "c": 5.861, "beta": 106.24}, "sites": [["Sc", "2a", 0, 0, 0], ["Sc", "4i", 0.2015, 0, 0.6303], ["Sc", "4i", 0.3665, 0, 0.0874], ["Sc", "4i", 0.4225, 0, 0.633], ["Ru", "2c", 0, 0, 0.5], ["Ru", "4i", 0.1995, 0, 0.1462]], "relaxed_in": "r²SCAN", "before_relaxation": {"source": "a calculated one from the Open Quantum Materials Database", "space_group": "C2/m", "cell": {"a": 14.722, "b": 4.508, "c": 5.903, "beta": 104.32}, "sites": [["Sc", "2a", 0, 0, 0], ["Sc", "4i", 0.2026, 0, 0.6375], ["Sc", "4i", 0.3676, 0, 0.091], ["Sc", "4i", 0.4209, 0, 0.6329], ["Ru", "2c", 0, 0, 0.5], ["Ru", "4i", 0.1976, 0, 0.1587]]}}, "notes_on_the_results": {"notes": ["Started from a learned potential's guess instead, DFT relaxes the crystal into another form, with space group C2/m and 19.72 Å³ per atom, which is 21 meV per atom lower, and which the energy above the hull doesn't count.", "Neighbours in that form: Sc1 has 4 Ru (2 at 2.75 and 2 at 3.22 Å, the nearest two 180° apart) and 8 Sc (4 at 3.16 and 4 at 3.18 Å) [distorted cuboctahedron]. Sc2 has 4 Ru (1 at 2.63, 2 at 2.79 and 1 at 2.80 Å) and 8 Sc at 3.06 to 3.37 Å. Sc3 has 3 Ru (1 at 2.78 and 2 at 2.84 Å) and 10 Sc at 3.06 to 3.69 Å. Sc4 has 4 Ru (2 at 2.66 and 2 at 2.91 Å) and 9 Sc at 3.08 to 3.69 Å. Ru1 has 8 Sc (4 at 2.66, 2 at 2.80 and 2 at 3.22 Å). Ru2 has 9 Sc at 2.63 to 2.91 Å. The shortest Ru–Ru distance is 3.47 Å.", "The other values and the later notes are of the crystal, and not of that form.", "No lower state came from starting with parallel or opposed spins."]}, "run_times": {"relaxation_and_ground_state": ["The learned potential PET-MAD, first guess at the structure, which DFT may not use (10 atoms): 12 s on 4 vCPUs (Intel Xeon).", "r²SCAN single point, 4 runs (10 atoms): from 16 s (200 k-points, light settings) to 25 s (60 k-points, spin-polarised) on 4 vCPUs (Intel Xeon), summing to 83 s.", "r²SCAN single point, 15 runs (10 atoms): from 7 s to 22 s (both of those: 200 k-points, spin-polarised, light settings) on 16 vCPUs, summing to 3.4 min.", "r²SCAN relaxation, 3 runs (10 atoms): from 11 s (100 k-points, 4 steps) to 31 s (200 k-points, 9 steps) on 16 vCPUs (Intel Xeon), summing to 69 s.", "r²SCAN single point with band energies (10 atoms, 243 k-points, bands at 314 k-points): 15 s on 16 vCPUs (Intel Xeon).", "Together these used 84 vCPU-minutes."]}}